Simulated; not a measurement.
{"formula": "SrTi2Bi2O", "space_group": "P4/mmm", "property": "relaxed structure and formation energy", "method": {"name": "r²SCAN", "program": "our DFT code", "known_error": "On compounds other than oxides and halides in our tests, it missed measured formation enthalpies by 0.06 eV per atom and volumes by 1.6% on average. Its competing phases and elements may have used any of our builds. Put on one zero, their energies agreed within 0.13 meV per atom in nine of ten, but about one magnetic run in fifty ended in another state."}, "notes": ["A learned potential took the relaxation's first steps, and DFT finished it. No distortion of lower symmetry was looked for, except any that an order of spins or orbitals brings, so the crystal may be unstable against one.", "The hull is built from a list of measured and predicted phases of these elements, in the same method. Most of those were relaxed by a learned potential and then loosely by DFT, which in a few left the potential's cell as it was.", "In our tests the cohesive energies of 22 transition metals missed by 0.4 eV per atom on average, and a compound carries its elements' errors in proportion.", "Without spin–orbit coupling, which lowers free atoms of Tl, Pb, Bi and Po, the cohesive energy is too high.", "The states at the Fermi level are averaged over about 0.1 eV.", "Our list of phases has no other structure of this formula, so none was compared.", "r²SCAN can give a metal moments that are too large, or that the real one lacks, and can choose the wrong order."], "caution": "Some of these results are doubtful; see the notes after them.", "structure": {"cell": {"a": 4.099, "c": 8.28}, "sites": [["Sr", "1a", 0, 0, 0], ["Ti", "2e", 0, 0.5, 0.5], ["Bi", "2h", 0.5, 0.5, 0.242], ["O", "1b", 0, 0, 0.5]], "relaxed_in": "r²SCAN", "before_relaxation": {"source": "a calculated one, made by putting other elements into a structure from the Materials Project or the Crystallography Open Database and relaxing it with the learned potential PET-OMat", "space_group": "P4/mmm", "cell": {"a": 4.09, "c": 8.344}, "sites": [["Sr", "1a", 0, 0, 0], ["Ti", "2e", 0, 0.5, 0.5], ["Bi", "2h", 0.5, 0.5, 0.2388], ["O", "1b", 0, 0, 0.5]]}}, "values": {"formation_energy_eV_per_atom": -1.357, "energy_above_hull_meV_per_atom": 22, "cohesive_energy_eV_per_atom": 4.45, "band_gap_eV": 0.0, "states_at_fermi_level_per_eV_per_atom": 0.19, "unenhanced_sommerfeld_coefficient_mJ_per_K2_per_mol_of_atoms": 0.45, "density_g_per_cm3": 7.37, "volume_Å3_per_atom": 23.18, "magnetic_order": "antiferromagnetic", "net_moment_μB_per_formula_unit": 0.0, "formation_energy_with_spin_orbit_eV_per_atom": -1.342, "band_gap_with_spin_orbit_eV": 0.0, "states_at_fermi_level_with_spin_orbit_per_eV_per_atom": 0.19, "dimensions_of_bonding": 3, "is_polar": false, "nearest_neighbours_Å": {"Ti–O": 2.05, "Ti–Bi": 2.96, "Sr–Bi": 3.52}, "neighbours": {"Sr": "8 Bi at 3.52 Å and 4 Sr at 4.10 Å", "Ti": "2 O at 2.05 Å (180° apart), 4 Ti at 2.90 Å and 4 Bi at 2.96 Å", "Bi": "4 Ti at 2.96 Å and 4 Sr at 3.52 Å", "O": "4 Ti at 2.05 Å [OTi₄ square]"}, "lowest_mixture_of_other_formulas": [{"formula": "SrTi3Bi4", "space_group": "Fmmm", "share_of_atoms": 0.444, "formation_energy_eV_per_atom": -0.492, "structure_is_by_analogy": true}, {"formula": "TiO", "space_group": "P-62m", "share_of_atoms": 0.333, "formation_energy_eV_per_atom": -2.804, "structure_is_from": "the Materials Project"}, {"formula": "SrBi", "space_group": "P-62m", "share_of_atoms": 0.222, "formation_energy_eV_per_atom": -1.019, "structure_is_by_analogy": true}], "energy_above_that_mixture_meV_per_atom": 22}, "notes_on_the_results": {"notes": ["The values with spin–orbit coupling rest on a further run, with no atom moved and the spins started along c. All the others leave it out. In our tests on six compounds, our DFT code and VASP differed by 0.01 eV per atom on average in the coupling's effect on the formation energy. The coupling's change in the states at the Fermi level is only rough, above all near a band's edge, since its tetrahedra aren't corrected for the bands' curvature.", "The formation energy is relative to fcc Sr (ferromagnetic in r²SCAN, unlike the real metal; the moments lower that metal by about 8 meV per Sr atom), ω-Ti (lower in r²SCAN than its usual form), rhombohedral Bi and O₂ molecules.", "In its magnetic order, a distortion strains the crystal by up to 1.0% and shifts atoms by up to 0.05 Å, which is averaged out in the structure that is given. Before that averaging, half of Ti has 2 O at 2.02 and 2.04 Å and half has 2 O at 2.07 Å.", "It has no gap, as the valence and conduction bands overlap, by at least 0.46 eV.", "With spin–orbit coupling it has no gap, as the valence and conduction bands overlap by at least 0.47 eV. Without it there is none, as they overlap by at least 0.46 eV. The two overlaps come from different k-points, so a change in them needn't all be the coupling's.", "Its bands, in r²SCAN, touch or overlap only slightly, and that functional can close a real gap."]}, "run_times": {"relaxation_and_ground_state": ["Our DFT code, r²SCAN single point, 12 runs: from 7 s (6 atoms, 64 k-points, spin-polarised) to 33 s (12 atoms, 108 k-points, spin-polarised, light settings) on 4 vCPUs, summing to 3.2 min.", "Our DFT code, r²SCAN single point, 4 runs (spin-polarised): from 8 s (24 atoms, 54 k-points, light settings) to 11 s (12 atoms, 324 k-points) on 16 vCPUs (AMD EPYC), summing to 39 s.", "Our DFT code, r²SCAN relaxation, 2 runs (spin-polarised): 13 s (6 atoms, 294 k-points, 5 steps) and 43 s (12 atoms, 160 k-points, 6 steps) on 16 vCPUs (AMD EPYC).", "Our DFT code, r²SCAN single point with band energies, 3 runs (12 atoms, 300 k-points, spin-polarised): from 21 s (bands at 10 k-points) to 37 s (bands at 158 k-points) on 16 vCPUs (AMD EPYC), summing to 80 s.", "Our DFT code, r²SCAN single point with density of states (12 atoms, 72 k-points, 576-point k-mesh for the density of states, spin-polarised): 30 s on 16 vCPUs (AMD EPYC).", "Our DFT code, r²SCAN+SOC single point with density of states (12 atoms, 72 k-points, 576-point k-mesh for the density of states): 72 s on 16 vCPUs (Intel Xeon).", "Our DFT code, r²SCAN+SOC single point with band energies (12 atoms, 72 k-points, bands at 15 k-points): 32 s on 16 vCPUs (AMD EPYC).", "Together these used 95 vCPU-minutes."]}}